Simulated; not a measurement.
{"formula": "NbMnGaC", "space_group": "P-3m1", "property": "electric field gradients and quadrupole couplings", "method": {"name": "r²SCAN", "program": "dft", "known_error": "In our tests on 74 crystals, none a known magnet or with a U, 83 quadrupole couplings lay typically 10% from the measured ones, but small ones can be far off, and in four salts with nearly degenerate d orbitals Fe's Mössbauer splittings were mostly 1.6 to 3 times too large."}, "notes": ["The gradients are for atoms at rest. Vzz is the tensor's principal value of largest size. A coupling is the size of eQVzz/h, for the isotope's tabulated quadrupole moment Q (Stone, IAEA, INDC(NDS)-0833, 2021). A site's number counts its element's sites in the structure's order.", "The gradients are those of the magnetic state, whose order, uneven filling of the orbitals or slight distortion can give a site a gradient or an asymmetry that the structure's symmetry forbids. Where it makes a site's atoms differ, the largest is given. An NQR line leaves out the hyperfine field of that order, which would split it.", "The remaining notes are on the crystal's structure and ground state.", "r²SCAN can give a metal moments that are too large, or that the real one lacks, and can choose the wrong order."], "caution": "Some of these results are doubtful; see the notes after them.", "values": {"sites": {"Nb": {"Vzz_1e21_V_per_m2": 3.51, "asymmetry": 0.0, "isotope": "93Nb", "quadrupole_coupling_size_MHz": 27.1, "highest_NQR_line_MHz": 4.52}, "Mn": {"Vzz_1e21_V_per_m2": -0.97, "asymmetry": 0.0, "isotope": "55Mn", "quadrupole_coupling_size_MHz": 7.72, "highest_NQR_line_MHz": 2.31}, "Ga": {"Vzz_1e21_V_per_m2": -11.8, "asymmetry": 0.0, "Vzz_axis": "along c", "isotope": "69Ga", "quadrupole_coupling_size_MHz": 48.8, "highest_NQR_line_MHz": 24.4}, "C1": {"Vzz_1e21_V_per_m2": 0.36, "asymmetry": 0.0}, "C2": {"Vzz_1e21_V_per_m2": 0.48, "asymmetry": 0.0}}}, "structure": {"cell": {"a": 3.04, "c": 13.009}, "sites": [["Nb", "2d", "1/3", "2/3", 0.0974], ["Mn", "2d", "1/3", "2/3", 0.4235], ["Ga", "2d", "1/3", "2/3", 0.7327], ["C", "1a", 0, 0, 0], ["C", "1b", 0, 0, 0.5]], "relaxed_in": "r²SCAN", "starting_structure": "a calculated one from the Open Quantum Materials Database"}, "ground_state": {"method": "r²SCAN", "program": "dft", "energy_above_hull_meV_per_atom": 85, "magnetic_order": "ferromagnetic"}, "notes_on_the_results": {"notes": ["By Löwdin's projections, Ga's p orbital along the axis of Vzz holds 0.99 electrons, and the two across it 0.66 each on average. These counts move charge from anions to cations, so they compare only between sites with like neighbours, and to about 0.03 electron. In our tests such counts followed large changes of a gradient, but not always those of about 10%.", "At Nb, Mn, C1 and C2, a coarser mesh of k-points may change the gradient by up to a quarter, or by 0.04 × 10²¹ V/m² where it is small."]}, "run_times": {"this_property": ["r²SCAN single point with electric field gradients, 2 runs (8 atoms, spin-polarised): 36 s (1,764 k-points) and 66 s (4,500 k-points) on 16 vCPUs (AMD EPYC).", "r²SCAN single point (8 atoms, 972 k-points, spin-polarised): 22 s on 16 vCPUs (AMD EPYC).", "Together these used 33 vCPU-minutes."]}}